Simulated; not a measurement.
{"material": "amorphous Si₀.₆Zn₀.₄O₁.₆ on GaN", "family": "amorphous insulators on GaN and silicon carbide", "design": {"channel": "GaN", "host": "Si", "guest": "Zn", "share": 0.4, "nitrogen": 0}, "what": "one periodic stack of amorphous Si₀.₆Zn₀.₄O₁.₆ and GaN(0001), with two interfaces", "formula": "Ga120Zn20H18N120O89Si30", "method": "Quenched from the melt with the learned potential PET-MAD, and partly relaxed in r²SCAN with the channel's inner planes held. The barriers use this stack's line-up, HSE06 edges for the channel, and dielectric-dependent PBE0 edges for the vibrating glass. The channel is two mirrored halves, whose backs are capped with hydrogen and face each other across a gap.", "check_against_measurements": {"summary": "Barriers for holes were compared with 18 photoemission values from three groups, mostly of simple oxides on GaN. A change of insulator within one group's values was 0.63 eV off, against 1.03 eV for predicting no change, but among the metal oxides alone it was hardly better than predicting no change. Barriers for electrons failed the same check (1.6 eV off, no better than no change), and oxynitrides, the interface's own dipole and the other properties are unchecked.", "properties": {"barrier for holes": {"bar": "missed, with an error in a change of 0.63 eV, where 0.5 was allowed and predicting no change gives 1.03", "least_change_taken_as_resolved": "0.65 eV"}}, "failed": {"barrier for electrons": "an error in a change of 1.63 eV, against a bar of 0.50 and 1.60 for predicting no change"}}, "known_limit": "Against 12 measured cases on GaN and SiC, ten of this method's conduction edges were within about 0.8 eV, as often high as low. MgO's was about 3 eV too low, and that of an oxide of Al and Ti 1.5 eV too high. So a change in the barrier for electrons between insulators was no better than predicting none.", "caveats": ["By our own rule, a cell is partly crystallised if its cations' strongest Bragg peak is over half a perfect crystal's. Glassy ones have 0.15 to 0.4 of it, and some lie between.", "The hybrid's gaps of these glasses can miss those of real films by about 2 eV either way. Silica's is 9.9 eV against a measured 8.9 (Afanas'ev and Stesmans, 2000), and MgO's barriers on GaN are 2.3 eV for holes and 0.1 for electrons, against a measured 1.2 and 2.8 (Supardan and colleagues, 2019)."], "against_photoemission": "This very pair wasn't compared. In the check's SiO₂ on GaN, the barrier for holes is within 0.1 eV of the median of 2 series of measurements (whose values span 1.2 eV). This design may miss by another amount.", "quench_ps": 13.8, "partly_crystallised": false, "strongest_bragg_peak_of_the_cations": 0.153, "barriers_ev": {"electrons": 2.159, "holes": 1.705}, "r2scan_gap_at_one_k_point_ev": 1.239, "largest_force_left_ev_angstrom": 0.025, "structure_from_learned_potential": {"lattice_angstrom": [[9.567, 5.524, 0.0], [-9.567, 5.524, 0.0], [0.0, 0.0, 48.982]], "sites_fractional": [["Ga", 0.0088, 0.4936, 0.5758], ["Ga", 0.1687, 0.8263, 0.5733], ["Ga", 0.0036, 0.9952, 0.5695], ["Ga", 0.166, 0.3257, 0.5702], ["Ga", 0.34, 0.6679, 0.5734], ["Ga", 0.3344, 0.1623, 0.5688], ["Ga", 0.5026, 0.493, 0.57], ["Ga", 0.6669, 0.8352, 0.5733], ["Ga", 0.5034, 0.0083, 0.5727], ["Ga", 0.6671, 0.3366, 0.5727], ["Ga", 0.8316, 0.6626, 0.574], ["Ga", 0.8349, 0.1629, 0.5718], ["N", 0.1699, 0.6601, 0.5604], ["N", 0.3305, 0.994, 0.559], ["N", 0.1688, 0.1611, 0.5569], ["N", 0.3361, 0.4965, 0.5601], ["N", 0.5029, 0.84, 0.56], ["N", 0.4981, 0.3276, 0.5575], ["N", 0.6656, 0.6647, 0.5605], ["N", 0.8366, 0.9956, 0.5587], ["N", 0.6712, 0.1727, 0.5593], ["N", 0.8422, 0.5005, 0.5617], ["N", 0.9992, 0.8234, 0.5601], ["N", 0.0012, 0.3293, 0.5592], ["Ga", 0.1666, 0.665, 0.5205], ["Ga", 0.3327, 0.9982, 0.5193], ["Ga", 0.1668, 0.1661, 0.5181], ["Ga", 0.3335, 0.5, 0.5196], ["Ga", 0.5004, 0.8346, 0.5202], ["Ga", 0.5002, 0.3326, 0.5183], ["Ga", 0.6674, 0.6674, 0.5199], ["Ga", 0.8335, 0.9997, 0.5194], ["Ga", 0.6672, 0.1676, 0.5197], ["Ga", 0.8356, 0.5003, 0.5209], ["Ga", 0.0001, 0.8312, 0.5199], ["Ga", 0.9994, 0.3333, 0.5197], ["N", 0.0, 0.5, 0.5067], ["N", 0.1667, 0.8333, 0.5067], ["N", 0.0, 0.0, 0.5067], ["N", 0.1667, 0.3333, 0.5067], ["N", 0.3333, 0.6667, 0.5067], ["N", 0.3333, 0.1667, 0.5067], ["N", 0.5, 0.5, 0.5067], ["N", 0.6667, 0.8333, 0.5067], ["N", 0.5, 0.0, 0.5067], ["N", 0.6667, 0.3333, 0.5067], ["N", 0.8333, 0.6667, 0.5067], ["N", 0.8333, 0.1667, 0.5067], ["Ga", 0.0, 0.5, 0.4668], ["Ga", 0.1667, 0.8333, 0.4668], ["Ga", 0.0, 0.0, 0.4668], ["Ga", 0.1667, 0.3333, 0.4668], ["Ga", 0.3333, 0.6667, 0.4668], ["Ga", 0.3333, 0.1667, 0.4668], ["Ga", 0.5, 0.5, 0.4668], ["Ga", 0.6667, 0.8333, 0.4668], ["Ga", 0.5, 0.0, 0.4668], ["Ga", 0.6667, 0.3333, 0.4668], ["Ga", 0.8333, 0.6667, 0.4668], ["Ga", 0.8333, 0.1667, 0.4668], ["N", 0.1667, 0.6667, 0.4537], ["N", 0.3333, 1.0, 0.4537], ["N", 0.1667, 0.1667, 0.4537], ["N", 0.3333, 0.5, 0.4537], ["N", 0.5, 0.8333, 0.4537], ["N", 0.5, 0.3333, 0.4537], ["N", 0.6667, 0.6667, 0.4537], ["N", 0.8333, 1.0, 0.4537], ["N", 0.6667, 0.1667, 0.4537], ["N", 0.8333, 0.5, 0.4537], ["N", 0.0, 0.8333, 0.4537], ["N", 1.0, 0.3333, 0.4537], ["Ga", 0.1667, 0.6667, 0.4137], ["Ga", 0.3333, 1.0, 0.4137], ["Ga", 0.1667, 0.1667, 0.4137], ["Ga", 0.3333, 0.5, 0.4137], ["Ga", 0.5, 0.8333, 0.4137], ["Ga", 0.5, 0.3333, 0.4137], ["Ga", 0.6667, 0.6667, 0.4137], ["Ga", 0.8333, 1.0, 0.4137], ["Ga", 0.6667, 0.1667, 0.4137], ["Ga", 0.8333, 0.5, 0.4137], ["Ga", 0.0, 0.8333, 0.4137], ["Ga", 1.0, 0.3333, 0.4137], ["N", 0.0, 0.5, 0.4007], ["N", 0.1667, 0.8333, 0.4007], ["N", 0.0, 0.0, 0.4007], ["N", 0.1667, 0.3333, 0.4007], ["N", 0.3333, 0.6667, 0.4007], ["N", 0.3333, 0.1667, 0.4007], ["N", 0.5, 0.5, 0.4007], ["N", 0.6667, 0.8333, 0.4007], ["N", 0.5, 0.0, 0.4007], ["N", 0.6667, 0.3333, 0.4007], ["N", 0.8333, 0.6667, 0.4007], ["N", 0.8333, 0.1667, 0.4007], ["Ga", 0.0, 0.5, 0.3607], ["Ga", 0.1667, 0.8333, 0.3607], ["Ga", 0.0, 0.0, 0.3607], ["Ga", 0.1667, 0.3333, 0.3607], ["Ga", 0.3333, 0.6667, 0.3607], ["Ga", 0.3333, 0.1667, 0.3607], ["Ga", 0.5, 0.5, 0.3607], ["Ga", 0.6667, 0.8333, 0.3607], ["Ga", 0.5, 0.0, 0.3607], ["Ga", 0.6667, 0.3333, 0.3607], ["Ga", 0.8333, 0.6667, 0.3607], ["Ga", 0.8333, 0.1667, 0.3607], ["N", 0.1667, 0.6667, 0.3477], ["N", 0.3333, 1.0, 0.3477], ["N", 0.1667, 0.1667, 0.3477], ["N", 0.3333, 0.5, 0.3477], ["N", 0.5, 0.8333, 0.3477], ["N", 0.5, 0.3333, 0.3477], ["N", 0.6667, 0.6667, 0.3477], ["N", 0.8333, 1.0, 0.3477], ["N", 0.6667, 0.1667, 0.3477], ["N", 0.8333, 0.5, 0.3477], ["N", 0.0, 0.8333, 0.3477], ["N", 1.0, 0.3333, 0.3477], ["H", 0.3333, 1.0, 0.3268], ["H", 0.1667, 0.1667, 0.3268], ["H", 0.3333, 0.5, 0.3268], ["H", 0.5, 0.8333, 0.3268], ["H", 0.6667, 0.6667, 0.3268], ["H", 0.6667, 0.1667, 0.3268], ["H", 0.8333, 0.5, 0.3268], ["H", 0.0, 0.8333, 0.3268], ["H", 1.0, 0.3333, 0.3268], ["Ga", 0.0043, 0.5051, 0.9995], ["Ga", 0.1716, 0.8372, 0.0017], ["Ga", 0.9964, 0.0019, 0.9983], ["Ga", 0.1767, 0.3372, 0.9995], ["Ga", 0.3353, 0.6705, 0.0016], ["Ga", 0.3318, 0.163, 0.0016], ["Ga", 0.5048, 0.5022, 0.001], ["Ga", 0.6698, 0.8356, 0.9998], ["Ga", 0.5073, 0.0037, 0.002], ["Ga", 0.6697, 0.3388, 0.9974], ["Ga", 0.8373, 0.6692, 0.0011], ["Ga", 0.8377, 0.1708, 0.9976], ["N", 0.1705, 0.6712, 0.0139], ["N", 0.3363, 0.9997, 0.0146], ["N", 0.1666, 0.166, 0.0132], ["N", 0.3397, 0.5058, 0.013], ["N", 0.502, 0.8341, 0.0136], ["N", 0.4998, 0.3326, 0.0126], ["N", 0.6691, 0.6695, 0.014], ["N", 0.8312, 0.0028, 0.0134], ["N", 0.6732, 0.1752, 0.0121], ["N", 0.8368, 0.5005, 0.0131], ["N", 0.0052, 0.8379, 0.0122], ["N", 0.0071, 0.3385, 0.0116], ["Ga", 0.1669, 0.6669, 0.0535], ["Ga", 0.3337, 0.9998, 0.0538], ["Ga", 0.1659, 0.1661, 0.0527], ["Ga", 0.334, 0.5002, 0.0531], ["Ga", 0.5008, 0.8334, 0.0533], ["Ga", 0.5007, 0.3332, 0.0527], ["Ga", 0.6669, 0.6676, 0.0532], ["Ga", 0.833, 0.0007, 0.0526], ["Ga", 0.6691, 0.1692, 0.0522], ["Ga", 0.8335, 0.4993, 0.0526], ["Ga", 0.0005, 0.8346, 0.0527], ["Ga", 0.0005, 0.3335, 0.052], ["N", 0.0, 0.5, 0.0661], ["N", 0.1667, 0.8333, 0.0661], ["N", 0.0, 0.0, 0.0661], ["N", 0.1667, 0.3333, 0.0661], ["N", 0.3333, 0.6667, 0.0661], ["N", 0.3333, 0.1667, 0.0661], ["N", 0.5, 0.5, 0.0661], ["N", 0.6667, 0.8333, 0.0661], ["N", 0.5, 0.0, 0.0661], ["N", 0.6667, 0.3333, 0.0661], ["N", 0.8333, 0.6667, 0.0661], ["N", 0.8333, 0.1667, 0.0661], ["Ga", 0.0, 0.5, 0.106], ["Ga", 0.1667, 0.8333, 0.106], ["Ga", 0.0, 0.0, 0.106], ["Ga", 0.1667, 0.3333, 0.106], ["Ga", 0.3333, 0.6667, 0.106], ["Ga", 0.3333, 0.1667, 0.106], ["Ga", 0.5, 0.5, 0.106], ["Ga", 0.6667, 0.8333, 0.106], ["Ga", 0.5, 0.0, 0.106], ["Ga", 0.6667, 0.3333, 0.106], ["Ga", 0.8333, 0.6667, 0.106], ["Ga", 0.8333, 0.1667, 0.106], ["N", 0.1667, 0.6667, 0.1191], ["N", 0.3333, 1.0, 0.1191], ["N", 0.1667, 0.1667, 0.1191], ["N", 0.3333, 0.5, 0.1191], ["N", 0.5, 0.8333, 0.1191], ["N", 0.5, 0.3333, 0.1191], ["N", 0.6667, 0.6667, 0.1191], ["N", 0.8333, 1.0, 0.1191], ["N", 0.6667, 0.1667, 0.1191], ["N", 0.8333, 0.5, 0.1191], ["N", 0.0, 0.8333, 0.1191], ["N", 1.0, 0.3333, 0.1191], ["Ga", 0.1667, 0.6667, 0.1591], ["Ga", 0.3333, 1.0, 0.1591], ["Ga", 0.1667, 0.1667, 0.1591], ["Ga", 0.3333, 0.5, 0.1591], ["Ga", 0.5, 0.8333, 0.1591], ["Ga", 0.5, 0.3333, 0.1591], ["Ga", 0.6667, 0.6667, 0.1591], ["Ga", 0.8333, 1.0, 0.1591], ["Ga", 0.6667, 0.1667, 0.1591], ["Ga", 0.8333, 0.5, 0.1591], ["Ga", 0.0, 0.8333, 0.1591], ["Ga", 1.0, 0.3333, 0.1591], ["N", 0.0, 0.5, 0.1721], ["N", 0.1667, 0.8333, 0.1721], ["N", 0.0, 0.0, 0.1721], ["N", 0.1667, 0.3333, 0.1721], ["N", 0.3333, 0.6667, 0.1721], ["N", 0.3333, 0.1667, 0.1721], ["N", 0.5, 0.5, 0.1721], ["N", 0.6667, 0.8333, 0.1721], ["N", 0.5, 0.0, 0.1721], ["N", 0.6667, 0.3333, 0.1721], ["N", 0.8333, 0.6667, 0.1721], ["N", 0.8333, 0.1667, 0.1721], ["Ga", 0.0, 0.5, 0.2121], ["Ga", 0.1667, 0.8333, 0.2121], ["Ga", 0.0, 0.0, 0.2121], ["Ga", 0.1667, 0.3333, 0.2121], ["Ga", 0.3333, 0.6667, 0.2121], ["Ga", 0.3333, 0.1667, 0.2121], ["Ga", 0.5, 0.5, 0.2121], ["Ga", 0.6667, 0.8333, 0.2121], ["Ga", 0.5, 0.0, 0.2121], ["Ga", 0.6667, 0.3333, 0.2121], ["Ga", 0.8333, 0.6667, 0.2121], ["Ga", 0.8333, 0.1667, 0.2121], ["N", 0.1667, 0.6667, 0.2252], ["N", 0.3333, 1.0, 0.2252], ["N", 0.1667, 0.1667, 0.2252], ["N", 0.3333, 0.5, 0.2252], ["N", 0.5, 0.8333, 0.2252], ["N", 0.5, 0.3333, 0.2252], ["N", 0.6667, 0.6667, 0.2252], ["N", 0.8333, 1.0, 0.2252], ["N", 0.6667, 0.1667, 0.2252], ["N", 0.8333, 0.5, 0.2252], ["N", 0.0, 0.8333, 0.2252], ["N", 1.0, 0.3333, 0.2252], ["H", 0.3333, 1.0, 0.246], ["H", 0.1667, 0.1667, 0.246], ["H", 0.3333, 0.5, 0.246], ["H", 0.5, 0.8333, 0.246], ["H", 0.6667, 0.6667, 0.246], ["H", 0.6667, 0.1667, 0.246], ["H", 0.8333, 0.5, 0.246], ["H", 0.0, 0.8333, 0.246], ["H", 1.0, 0.3333, 0.246], ["O", 0.1795, 0.8402, 0.8832], ["O", 0.5333, 0.2456, 0.6497], ["O", 0.6179, 0.6806, 0.7792], ["O", 0.1011, 0.1308, 0.7376], ["Si", 0.1974, 0.9785, 0.8697], ["O", 0.7298, 0.3086, 0.6857], ["Si", 0.1759, 0.153, 0.6186], ["O", 0.8128, 0.6594, 0.9648], ["O", 0.0686, 0.0088, 0.876], ["O", 0.245, 0.4753, 0.6423], ["O", 0.5661, 0.277, 0.835], ["O", 0.1974, 0.321, 0.6969], ["Si", 0.0055, 0.7471, 0.7982], ["Si", 0.441, 0.2805, 0.8185], ["O", 0.6909, 0.1308, 0.8495], ["Zn", 0.0155, 0.6458, 0.6808], ["O", 0.6491, 0.0092, 0.6498], ["Si", 0.6867, 0.7736, 0.8535], ["O", 0.8555, 0.0291, 0.9027], ["O", 0.804, 0.6774, 0.6129], ["O", 0.6629, 0.3815, 0.9611], ["O", 0.3999, 0.0439, 0.9201], ["O", 0.849, 0.1782, 0.9601], ["O", 0.1663, 0.8644, 0.7908], ["Si", 0.6785, 0.5284, 0.9513], ["O", 0.0626, 0.9989, 0.6058], ["O", 0.6153, 0.642, 0.8325], ["Si", 0.1845, 0.6764, 0.9497], ["O", 0.9898, 0.3, 0.721], ["O", 0.8799, 0.9915, 0.6434], ["Si", 0.6416, 0.8428, 0.7758], ["Zn", 0.7911, 0.9894, 0.9452], ["O", 0.3752, 0.5654, 0.8045], ["O", 0.7091, 0.507, 0.6556], ["Zn", 0.602, 0.5528, 0.7464], ["Si", 0.9942, 0.0127, 0.9058], ["O", 0.6313, 0.4193, 0.6029], ["O", 0.4973, 0.8826, 0.696], ["O", 0.2185, 0.6212, 0.7678], ["O", 0.7638, 0.7284, 0.8759], ["O", 0.1622, 0.2769, 0.6056], ["O", 0.3246, 0.2921, 0.8352], ["O", 0.5861, 0.8294, 0.8633], ["O", 0.8036, 0.9592, 0.7823], ["O", 0.213, 0.3423, 0.9628], ["Si", 0.4034, 0.5956, 0.6341], ["Zn", 0.3444, 0.7349, 0.7972], ["O", 0.0832, 0.5819, 0.8652], ["O", 0.9936, 0.2648, 0.6505], ["Si", 0.5243, 0.5735, 0.8056], ["O", 0.5157, 0.4234, 0.7988], ["O", 0.696, 0.5803, 0.9196], ["O", 0.3661, 0.8934, 0.8222], ["O", 0.8153, 0.1353, 0.6078], ["Si", 0.8295, 0.7001, 0.903], ["Zn", 0.832, 0.1019, 0.8681], ["Si", 0.2843, 0.9722, 0.8122], ["O", 0.3894, 0.6768, 0.6086], ["O", 0.0336, 0.4681, 0.6121], ["O", 0.3128, 0.0058, 0.6467], ["O", 0.0527, 0.792, 0.6546], ["Si", 0.3635, 0.0077, 0.9517], ["Zn", 0.0907, 0.1628, 0.7735], ["O", 0.9646, 0.6454, 0.7723], ["O", 0.6085, 0.2435, 0.8873], ["Zn", 0.1294, 0.4597, 0.699], ["Si", 0.0896, 0.6765, 0.891], ["Si", 0.6648, 0.5364, 0.6259], ["Si", 0.4333, 0.1284, 0.6288], ["Si", 0.6707, 0.2654, 0.8564], ["O", 0.6542, 0.0946, 0.7211], ["O", 0.1163, 0.1515, 0.9196], ["O", 0.045, 0.5007, 0.6669], ["Si", 0.6244, 0.3588, 0.6739], ["O", 0.5277, 0.5207, 0.9619], ["O", 0.2775, 0.768, 0.6598], ["O", 0.2219, 0.8417, 0.959], ["O", 0.1847, 0.9704, 0.837], ["O", 0.3896, 0.9107, 0.7421], ["Si", 0.0617, 0.2044, 0.7145], ["O", 0.8188, 0.4109, 0.8534], ["O", 0.0424, 0.0816, 0.8083], ["O", 0.1477, 0.1402, 0.6509], ["O", 0.0433, 0.5629, 0.9637], ["O", 0.4617, 0.6849, 0.6622], ["O", 0.3144, 0.114, 0.9644], ["Si", 0.967, 0.5262, 0.8406], ["Si", 0.9004, 0.5815, 0.7423], ["Si", 0.3797, 0.7438, 0.6807], ["O", 0.6007, 0.8562, 0.7447], ["O", 0.8715, 0.4242, 0.7491], ["O", 0.8132, 0.9117, 0.8367], ["Si", 0.4548, 0.1861, 0.9011], ["O", 0.5174, 0.5434, 0.6253], ["O", 0.0109, 0.2287, 0.8533], ["Zn", 0.1431, 0.1712, 0.8464], ["O", 0.9301, 0.6353, 0.8968], ["O", 0.7704, 0.5929, 0.7324], ["O", 0.2808, 0.6433, 0.7049], ["O", 0.9329, 0.8523, 0.9167], ["Zn", 0.0252, 0.4634, 0.7749], ["O", 0.0088, 0.4624, 0.8153], ["O", 0.5295, 0.3732, 0.696], ["O", 0.3724, 0.1317, 0.8007], ["O", 0.334, 0.1791, 0.6098], ["O", 0.3445, 0.114, 0.8757], ["O", 0.1911, 0.8088, 0.6096], ["O", 0.1054, 0.3379, 0.7822], ["Zn", 0.9371, 0.8481, 0.6331], ["Zn", 0.2287, 0.7331, 0.7367], ["Zn", 0.8037, 0.2823, 0.7227], ["O", 0.5094, 0.0882, 0.6061], ["Zn", 0.2896, 0.4834, 0.7683], ["O", 0.9628, 0.0874, 0.6916], ["Si", 0.746, 0.9998, 0.6273], ["O", 0.4946, 0.0088, 0.9652], ["O", 0.6438, 0.8316, 0.9621], ["O", 0.6817, 0.8567, 0.6099], ["Si", 0.2087, 0.8404, 0.6416], ["Zn", 0.6586, 0.1044, 0.6806], ["O", 0.9669, 0.01, 0.9627], ["O", 0.9039, 0.8101, 0.7978], ["Zn", 0.4883, 0.6651, 0.9511], ["O", 0.4428, 0.3059, 0.916], ["Si", 0.0785, 0.4297, 0.6407], ["Si", 0.8921, 0.9422, 0.8075], ["Zn", 0.0585, 0.3217, 0.8205], ["Zn", 0.0309, 0.2079, 0.9498], ["Zn", 0.2978, 0.2605, 0.9403], ["Si", 0.0004, 0.1299, 0.6602], ["O", 0.0303, 0.6569, 0.7199], ["O", 0.9747, 0.6654, 0.8271], ["O", 0.5487, 0.8604, 0.7986], ["O", 0.3205, 0.6667, 0.9613], ["Si", 0.5308, 0.9373, 0.7284], ["O", 0.1732, 0.6598, 0.9168], ["Zn", 0.5501, 0.9377, 0.8369], ["Zn", 0.3768, 0.3744, 0.7093], ["O", 0.411, 0.4703, 0.7429]]}, "structure_after_r2scan": {"lattice_angstrom": [[9.567, 5.524, 0.0], [-9.567, 5.524, 0.0], [0.0, 0.0, 48.982]], "sites_fractional": [["Ga", 0.0047, 0.4927, 0.5754], ["Ga", 0.1657, 0.8258, 0.5732], ["Ga", 0.0014, 0.9948, 0.5697], ["Ga", 0.1621, 0.3244, 0.5703], ["Ga", 0.336, 0.6685, 0.5728], ["Ga", 0.3331, 0.1637, 0.5695], ["Ga", 0.4961, 0.4967, 0.5719], ["Ga", 0.6648, 0.835, 0.5734], ["Ga", 0.5003, 0.0079, 0.5733], ["Ga", 0.6653, 0.3366, 0.5733], ["Ga", 0.8286, 0.6624, 0.5739], ["Ga", 0.8319, 0.1621, 0.5721], ["N", 0.1662, 0.6599, 0.5601], ["N", 0.3284, 0.9949, 0.5593], ["N", 0.1673, 0.1607, 0.5571], ["N", 0.3311, 0.4963, 0.5601], ["N", 0.5009, 0.8402, 0.5601], ["N", 0.4966, 0.3321, 0.5587], ["N", 0.6623, 0.664, 0.5606], ["N", 0.8347, 0.9954, 0.5588], ["N", 0.668, 0.172, 0.5597], ["N", 0.8388, 0.5005, 0.5616], ["N", 0.9966, 0.8233, 0.56], ["N", 0.9978, 0.3281, 0.5591], ["Ga", 0.1661, 0.665, 0.5203], ["Ga", 0.3327, 0.9985, 0.5196], ["Ga", 0.1668, 0.1661, 0.5183], ["Ga", 0.3332, 0.4999, 0.5197], ["Ga", 0.5003, 0.835, 0.5202], ["Ga", 0.5, 0.3335, 0.5191], ["Ga", 0.6666, 0.667, 0.5201], ["Ga", 0.8333, 0.9996, 0.5195], ["Ga", 0.6668, 0.1676, 0.52], ["Ga", 0.8351, 0.5003, 0.5209], ["Ga", 0.9996, 0.8312, 0.5199], ["Ga", 0.999, 0.3331, 0.5197], ["N", 0.0, 0.5, 0.5067], ["N", 0.1667, 0.8333, 0.5067], ["N", 0.0, 0.0, 0.5067], ["N", 0.1667, 0.3333, 0.5067], ["N", 0.3333, 0.6667, 0.5067], ["N", 0.3333, 0.1667, 0.5067], ["N", 0.5, 0.5, 0.5067], ["N", 0.6667, 0.8333, 0.5067], ["N", 0.5, 0.0, 0.5067], ["N", 0.6667, 0.3333, 0.5067], ["N", 0.8333, 0.6667, 0.5067], ["N", 0.8333, 0.1667, 0.5067], ["Ga", 0.0, 0.5, 0.4668], ["Ga", 0.1667, 0.8333, 0.4668], ["Ga", 0.0, 0.0, 0.4668], ["Ga", 0.1667, 0.3333, 0.4668], ["Ga", 0.3333, 0.6667, 0.4668], ["Ga", 0.3333, 0.1667, 0.4668], ["Ga", 0.5, 0.5, 0.4668], ["Ga", 0.6667, 0.8333, 0.4668], ["Ga", 0.5, 0.0, 0.4668], ["Ga", 0.6667, 0.3333, 0.4668], ["Ga", 0.8333, 0.6667, 0.4668], ["Ga", 0.8333, 0.1667, 0.4668], ["N", 0.1667, 0.6667, 0.4537], ["N", 0.3333, 1.0, 0.4537], ["N", 0.1667, 0.1667, 0.4537], ["N", 0.3333, 0.5, 0.4537], ["N", 0.5, 0.8333, 0.4537], ["N", 0.5, 0.3333, 0.4537], ["N", 0.6667, 0.6667, 0.4537], ["N", 0.8333, 1.0, 0.4537], ["N", 0.6667, 0.1667, 0.4537], ["N", 0.8333, 0.5, 0.4537], ["N", 0.0, 0.8333, 0.4537], ["N", 1.0, 0.3333, 0.4537], ["Ga", 0.1667, 0.6667, 0.4137], ["Ga", 0.3333, 1.0, 0.4137], ["Ga", 0.1667, 0.1667, 0.4137], ["Ga", 0.3333, 0.5, 0.4137], ["Ga", 0.5, 0.8333, 0.4137], ["Ga", 0.5, 0.3333, 0.4137], ["Ga", 0.6667, 0.6667, 0.4137], ["Ga", 0.8333, 1.0, 0.4137], ["Ga", 0.6667, 0.1667, 0.4137], ["Ga", 0.8333, 0.5, 0.4137], ["Ga", 0.0, 0.8333, 0.4137], ["Ga", 1.0, 0.3333, 0.4137], ["N", 0.0, 0.5, 0.4007], ["N", 0.1667, 0.8333, 0.4007], ["N", 0.0, 0.0, 0.4007], ["N", 0.1667, 0.3333, 0.4007], ["N", 0.3333, 0.6667, 0.4007], ["N", 0.3333, 0.1667, 0.4007], ["N", 0.5, 0.5, 0.4007], ["N", 0.6667, 0.8333, 0.4007], ["N", 0.5, 0.0, 0.4007], ["N", 0.6667, 0.3333, 0.4007], ["N", 0.8333, 0.6667, 0.4007], ["N", 0.8333, 0.1667, 0.4007], ["Ga", 0.0, 0.5, 0.3607], ["Ga", 0.1667, 0.8333, 0.3607], ["Ga", 0.0, 0.0, 0.3607], ["Ga", 0.1667, 0.3333, 0.3607], ["Ga", 0.3333, 0.6667, 0.3607], ["Ga", 0.3333, 0.1667, 0.3607], ["Ga", 0.5, 0.5, 0.3607], ["Ga", 0.6667, 0.8333, 0.3607], ["Ga", 0.5, 0.0, 0.3607], ["Ga", 0.6667, 0.3333, 0.3607], ["Ga", 0.8333, 0.6667, 0.3607], ["Ga", 0.8333, 0.1667, 0.3607], ["N", 0.1667, 0.6667, 0.3477], ["N", 0.3333, 1.0, 0.3477], ["N", 0.1667, 0.1667, 0.3477], ["N", 0.3333, 0.5, 0.3477], ["N", 0.5, 0.8333, 0.3477], ["N", 0.5, 0.3333, 0.3477], ["N", 0.6667, 0.6667, 0.3477], ["N", 0.8333, 1.0, 0.3477], ["N", 0.6667, 0.1667, 0.3477], ["N", 0.8333, 0.5, 0.3477], ["N", 0.0, 0.8333, 0.3477], ["N", 1.0, 0.3333, 0.3477], ["H", 0.3333, 1.0, 0.3268], ["H", 0.1667, 0.1667, 0.3268], ["H", 0.3333, 0.5, 0.3268], ["H", 0.5, 0.8333, 0.3268], ["H", 0.6667, 0.6667, 0.3268], ["H", 0.6667, 0.1667, 0.3268], ["H", 0.8333, 0.5, 0.3268], ["H", 0.0, 0.8333, 0.3268], ["H", 1.0, 0.3333, 0.3268], ["Ga", 0.0024, 0.5058, 0.9997], ["Ga", 0.1698, 0.8378, 0.0016], ["Ga", 0.9944, 0.0036, 0.9983], ["Ga", 0.1743, 0.3376, 0.9998], ["Ga", 0.3327, 0.671, 0.0016], ["Ga", 0.3303, 0.1635, 0.0016], ["Ga", 0.5029, 0.5026, 0.0015], ["Ga", 0.668, 0.836, 0.0], ["Ga", 0.5049, 0.0042, 0.0019], ["Ga", 0.6679, 0.3399, 0.9976], ["Ga", 0.8352, 0.6697, 0.0011], ["Ga", 0.8348, 0.1714, 0.9981], ["N", 0.1689, 0.6721, 0.014], ["N", 0.3345, 0.0001, 0.0146], ["N", 0.1655, 0.1669, 0.0133], ["N", 0.3378, 0.5067, 0.0132], ["N", 0.5, 0.8347, 0.0136], ["N", 0.4981, 0.333, 0.0128], ["N", 0.6677, 0.6702, 0.0142], ["N", 0.8291, 0.0033, 0.0137], ["N", 0.6704, 0.1756, 0.0123], ["N", 0.8352, 0.5013, 0.0132], ["N", 0.0034, 0.8388, 0.0121], ["N", 0.0053, 0.3392, 0.0118], ["Ga", 0.1667, 0.6671, 0.0535], ["Ga", 0.3335, 0.9999, 0.0538], ["Ga", 0.1658, 0.1662, 0.0527], ["Ga", 0.3337, 0.5005, 0.0531], ["Ga", 0.5006, 0.8335, 0.0532], ["Ga", 0.5004, 0.3331, 0.0528], ["Ga", 0.6669, 0.6678, 0.0533], ["Ga", 0.8326, 0.0006, 0.0527], ["Ga", 0.6685, 0.1691, 0.0523], ["Ga", 0.8332, 0.4994, 0.0527], ["Ga", 0.0003, 0.8347, 0.0526], ["Ga", 0.0003, 0.3336, 0.0521], ["N", 0.0, 0.5, 0.0661], ["N", 0.1667, 0.8333, 0.0661], ["N", 0.0, 0.0, 0.0661], ["N", 0.1667, 0.3333, 0.0661], ["N", 0.3333, 0.6667, 0.0661], ["N", 0.3333, 0.1667, 0.0661], ["N", 0.5, 0.5, 0.0661], ["N", 0.6667, 0.8333, 0.0661], ["N", 0.5, 0.0, 0.0661], ["N", 0.6667, 0.3333, 0.0661], ["N", 0.8333, 0.6667, 0.0661], ["N", 0.8333, 0.1667, 0.0661], ["Ga", 0.0, 0.5, 0.106], ["Ga", 0.1667, 0.8333, 0.106], ["Ga", 0.0, 0.0, 0.106], ["Ga", 0.1667, 0.3333, 0.106], ["Ga", 0.3333, 0.6667, 0.106], ["Ga", 0.3333, 0.1667, 0.106], ["Ga", 0.5, 0.5, 0.106], ["Ga", 0.6667, 0.8333, 0.106], ["Ga", 0.5, 0.0, 0.106], ["Ga", 0.6667, 0.3333, 0.106], ["Ga", 0.8333, 0.6667, 0.106], ["Ga", 0.8333, 0.1667, 0.106], ["N", 0.1667, 0.6667, 0.1191], ["N", 0.3333, 1.0, 0.1191], ["N", 0.1667, 0.1667, 0.1191], ["N", 0.3333, 0.5, 0.1191], ["N", 0.5, 0.8333, 0.1191], ["N", 0.5, 0.3333, 0.1191], ["N", 0.6667, 0.6667, 0.1191], ["N", 0.8333, 1.0, 0.1191], ["N", 0.6667, 0.1667, 0.1191], ["N", 0.8333, 0.5, 0.1191], ["N", 0.0, 0.8333, 0.1191], ["N", 1.0, 0.3333, 0.1191], ["Ga", 0.1667, 0.6667, 0.1591], ["Ga", 0.3333, 1.0, 0.1591], ["Ga", 0.1667, 0.1667, 0.1591], ["Ga", 0.3333, 0.5, 0.1591], ["Ga", 0.5, 0.8333, 0.1591], ["Ga", 0.5, 0.3333, 0.1591], ["Ga", 0.6667, 0.6667, 0.1591], ["Ga", 0.8333, 1.0, 0.1591], ["Ga", 0.6667, 0.1667, 0.1591], ["Ga", 0.8333, 0.5, 0.1591], ["Ga", 0.0, 0.8333, 0.1591], ["Ga", 1.0, 0.3333, 0.1591], ["N", 0.0, 0.5, 0.1721], ["N", 0.1667, 0.8333, 0.1721], ["N", 0.0, 0.0, 0.1721], ["N", 0.1667, 0.3333, 0.1721], ["N", 0.3333, 0.6667, 0.1721], ["N", 0.3333, 0.1667, 0.1721], ["N", 0.5, 0.5, 0.1721], ["N", 0.6667, 0.8333, 0.1721], ["N", 0.5, 0.0, 0.1721], ["N", 0.6667, 0.3333, 0.1721], ["N", 0.8333, 0.6667, 0.1721], ["N", 0.8333, 0.1667, 0.1721], ["Ga", 0.0, 0.5, 0.2121], ["Ga", 0.1667, 0.8333, 0.2121], ["Ga", 0.0, 0.0, 0.2121], ["Ga", 0.1667, 0.3333, 0.2121], ["Ga", 0.3333, 0.6667, 0.2121], ["Ga", 0.3333, 0.1667, 0.2121], ["Ga", 0.5, 0.5, 0.2121], ["Ga", 0.6667, 0.8333, 0.2121], ["Ga", 0.5, 0.0, 0.2121], ["Ga", 0.6667, 0.3333, 0.2121], ["Ga", 0.8333, 0.6667, 0.2121], ["Ga", 0.8333, 0.1667, 0.2121], ["N", 0.1667, 0.6667, 0.2252], ["N", 0.3333, 1.0, 0.2252], ["N", 0.1667, 0.1667, 0.2252], ["N", 0.3333, 0.5, 0.2252], ["N", 0.5, 0.8333, 0.2252], ["N", 0.5, 0.3333, 0.2252], ["N", 0.6667, 0.6667, 0.2252], ["N", 0.8333, 1.0, 0.2252], ["N", 0.6667, 0.1667, 0.2252], ["N", 0.8333, 0.5, 0.2252], ["N", 0.0, 0.8333, 0.2252], ["N", 1.0, 0.3333, 0.2252], ["H", 0.3333, 1.0, 0.246], ["H", 0.1667, 0.1667, 0.246], ["H", 0.3333, 0.5, 0.246], ["H", 0.5, 0.8333, 0.246], ["H", 0.6667, 0.6667, 0.246], ["H", 0.6667, 0.1667, 0.246], ["H", 0.8333, 0.5, 0.246], ["H", 0.0, 0.8333, 0.246], ["H", 1.0, 0.3333, 0.246], ["O", 0.1684, 0.8462, 0.8845], ["O", 0.5179, 0.2359, 0.6517], ["O", 0.6102, 0.6899, 0.7808], ["O", 0.097, 0.1348, 0.7378], ["Si", 0.1862, 0.9827, 0.87], ["O", 0.7242, 0.3177, 0.6856], ["Si", 0.1669, 0.1481, 0.6189], ["O", 0.8085, 0.6585, 0.965], ["O", 0.057, 0.0123, 0.8764], ["O", 0.2334, 0.4667, 0.6407], ["O", 0.5504, 0.2935, 0.8366], ["O", 0.1868, 0.3187, 0.6968], ["Si", 0.0052, 0.7528, 0.7957], ["Si", 0.4237, 0.2898, 0.8196], ["O", 0.6839, 0.152, 0.8473], ["Zn", 0.002, 0.636, 0.6803], ["O", 0.643, 0.0072, 0.6499], ["Si", 0.6965, 0.7891, 0.8525], ["O", 0.845, 0.0335, 0.9044], ["O", 0.7949, 0.6702, 0.613], ["O", 0.6588, 0.3824, 0.9614], ["O", 0.3964, 0.0459, 0.9199], ["O", 0.8408, 0.1804, 0.9607], ["O", 0.1682, 0.8696, 0.7906], ["Si", 0.6725, 0.5285, 0.9515], ["O", 0.0546, 0.9937, 0.6063], ["O", 0.5914, 0.6516, 0.835], ["Si", 0.1795, 0.6773, 0.9494], ["O", 0.9765, 0.2952, 0.721], ["O", 0.8704, 0.9842, 0.644], ["Si", 0.6374, 0.8517, 0.7751], ["Zn", 0.7823, 0.9921, 0.9453], ["O", 0.3644, 0.5824, 0.8049], ["O", 0.6804, 0.5053, 0.6567], ["Zn", 0.591, 0.5541, 0.7482], ["Si", 0.9841, 0.0175, 0.9063], ["O", 0.6372, 0.4033, 0.6059], ["O", 0.493, 0.8684, 0.6948], ["O", 0.2104, 0.6263, 0.7674], ["O", 0.7536, 0.7353, 0.8771], ["O", 0.151, 0.2698, 0.6056], ["O", 0.3031, 0.2953, 0.8359], ["O", 0.6321, 0.8877, 0.8602], ["O", 0.7983, 0.9676, 0.7822], ["O", 0.206, 0.3447, 0.963], ["Si", 0.3907, 0.5867, 0.6322], ["Zn", 0.3377, 0.7509, 0.7956], ["O", 0.0708, 0.5916, 0.8644], ["O", 0.9824, 0.2577, 0.6506], ["Si", 0.5105, 0.5858, 0.8069], ["O", 0.4989, 0.4345, 0.8004], ["O", 0.6867, 0.5853, 0.9202], ["O", 0.3644, 0.9066, 0.8225], ["O", 0.8092, 0.1295, 0.6079], ["Si", 0.8209, 0.7056, 0.9039], ["Zn", 0.7997, 0.0887, 0.8689], ["Si", 0.2779, 0.9809, 0.8127], ["O", 0.3773, 0.6762, 0.6084], ["O", 0.0187, 0.4584, 0.6116], ["O", 0.3, 0.9982, 0.6466], ["O", 0.0436, 0.7844, 0.6546], ["Si", 0.3596, 0.009, 0.9515], ["Zn", 0.0912, 0.1783, 0.7732], ["O", 0.9695, 0.6446, 0.7711], ["O", 0.5999, 0.248, 0.8873], ["Zn", 0.1146, 0.4534, 0.6983], ["Si", 0.0793, 0.6814, 0.8912], ["Si", 0.655, 0.5276, 0.6251], ["Si", 0.4232, 0.1228, 0.6295], ["Si", 0.6599, 0.2805, 0.8562], ["O", 0.6416, 0.0926, 0.7184], ["O", 0.1074, 0.1567, 0.9197], ["O", 0.035, 0.4951, 0.6658], ["Si", 0.6081, 0.3566, 0.675], ["O", 0.5227, 0.5204, 0.9628], ["O", 0.2727, 0.7621, 0.6588], ["O", 0.2184, 0.8428, 0.9589], ["O", 0.1742, 0.9709, 0.8373], ["O", 0.3833, 0.9046, 0.74], ["Si", 0.0515, 0.2024, 0.7145], ["O", 0.8042, 0.4303, 0.854], ["O", 0.0425, 0.0855, 0.8068], ["O", 0.1386, 0.1358, 0.6513], ["O", 0.0397, 0.5646, 0.964], ["O", 0.4518, 0.6697, 0.6608], ["O", 0.3103, 0.1141, 0.9646], ["Si", 0.9529, 0.5362, 0.8401], ["Si", 0.8897, 0.5788, 0.7421], ["Si", 0.3727, 0.7331, 0.6795], ["O", 0.601, 0.8608, 0.7435], ["O", 0.8542, 0.4201, 0.7494], ["O", 0.8306, 0.8917, 0.8336], ["Si", 0.4464, 0.1884, 0.9012], ["O", 0.5033, 0.5318, 0.6197], ["O", 0.9773, 0.2112, 0.8524], ["Zn", 0.121, 0.1694, 0.8462], ["O", 0.9206, 0.6393, 0.8982], ["O", 0.7619, 0.5993, 0.7348], ["O", 0.2712, 0.6344, 0.7037], ["O", 0.9247, 0.8576, 0.9175], ["Zn", 0.0151, 0.4696, 0.7755], ["O", 0.9868, 0.4609, 0.8157], ["O", 0.5139, 0.3639, 0.6982], ["O", 0.3619, 0.1416, 0.8018], ["O", 0.3269, 0.177, 0.6106], ["O", 0.3334, 0.1177, 0.8763], ["O", 0.1789, 0.8004, 0.6095], ["O", 0.0928, 0.3439, 0.7833], ["Zn", 0.928, 0.8413, 0.6334], ["Zn", 0.2205, 0.7282, 0.7349], ["Zn", 0.7897, 0.2783, 0.7233], ["O", 0.5001, 0.0824, 0.6071], ["Zn", 0.2796, 0.4904, 0.7694], ["O", 0.9535, 0.0827, 0.692], ["Si", 0.7385, 0.9945, 0.6275], ["O", 0.4899, 0.0094, 0.9653], ["O", 0.6396, 0.8306, 0.9625], ["O", 0.6732, 0.851, 0.6102], ["Si", 0.1994, 0.8326, 0.6414], ["Zn", 0.657, 0.1165, 0.6786], ["O", 0.9614, 0.0167, 0.9631], ["O", 0.9104, 0.8206, 0.7897], ["Zn", 0.4832, 0.6641, 0.9515], ["O", 0.4361, 0.3071, 0.9171], ["Si", 0.0664, 0.4215, 0.6399], ["Si", 0.8961, 0.9434, 0.804], ["Zn", 0.0237, 0.3113, 0.8206], ["Zn", 0.0226, 0.2136, 0.9498], ["Zn", 0.2874, 0.2603, 0.9403], ["Si", 0.9905, 0.1237, 0.6606], ["O", 0.0165, 0.6474, 0.7189], ["O", 0.9645, 0.675, 0.8251], ["O", 0.5433, 0.8776, 0.7963], ["O", 0.3153, 0.6675, 0.9613], ["Si", 0.5247, 0.9325, 0.7261], ["O", 0.1634, 0.661, 0.9166], ["Zn", 0.556, 0.9658, 0.8329], ["Zn", 0.3623, 0.3697, 0.7115], ["O", 0.3999, 0.4687, 0.7447]]}, "definitions": "The barrier for holes is the channel's valence edge less the insulator's, and that for electrons is the insulator's conduction edge less the channel's. By our own rule, the glass's valence edge passes over one filled level for every 20 anions, which in oxides usually puts it 0.2 to 0.7 eV under the highest, and with nitrogen can put it further. Its conduction edge passes over up to as many empty levels that are spread over fewer than ten atoms.", "run_times": ["r²SCAN and HSE06 on the channel's crystal (4 atoms): 11 s on 16 vCPUs (Intel Xeon).", "melt, quench and vibrations of the glass with PET-MAD, 6 runs (122 atoms): 2,697 to 2,878 s each on 4 vCPUs (AMD EPYC).", "r²SCAN relaxation of the glass in the DFT code, 6 runs (122 atoms): 126 to 571 s each on 16 vCPUs (AMD EPYC).", "levels of the glass in the DFT code, once with HSE06 and twice with dielectric-dependent PBE0, 6 runs (122 atoms): 327 to 567 s each on 16 vCPUs (AMD EPYC, Intel Xeon).", "melt and quench of the insulator on the channel with PET-MAD, 10 runs (307 atoms): 1,372 to 2,188 s each on 16 vCPUs (AMD EPYC, Intel Xeon).", "r²SCAN relaxation of the stack in the DFT code, 10 runs (397 atoms): 341 to 829 s each on 16 vCPUs (AMD EPYC, Intel Xeon)."]}